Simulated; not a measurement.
{"formula": "SrNi2Ga2", "space_group": "P4/nmm", "property": "relaxed structure and formation energy", "method": {"name": "r²SCAN", "program": "dft", "known_error": "On alloys and other crystals with few anions or none in our tests, it missed measured formation enthalpies by 0.05 eV per atom and volumes by 1.5% on average. Its competing phases and elements may have used any of our builds. Put on one zero, their energies agreed within 0.13 meV per atom in nine of ten, but about one magnetic run in fifty ended in another state."}, "notes": ["A learned potential took the relaxation's first steps, and DFT finished it. No distortion of lower symmetry was looked for, except any that an order of spins or orbitals brings, so the crystal may be unstable against one.", "The hull is built from a list of measured and predicted phases of these elements, in the same method. Most of those were relaxed by a learned potential and then loosely by DFT, which in a few left the potential's cell as it was.", "In our tests the cohesive energies of 22 transition metals missed by 0.4 eV per atom on average, and a compound carries its elements' errors in proportion.", "The states at the Fermi level are averaged over about 0.1 eV.", "A label such as Ni1 counts that element's sites, in the structure's order.", "The formation energy is relative to fcc Sr (ferromagnetic in r²SCAN, unlike the real metal; the moments lower that metal by about 8 meV per Sr atom), ferromagnetic fcc Ni and α-Ga."], "values": {"formation_energy_eV_per_atom": -0.382, "energy_above_hull_meV_per_atom": 62, "cohesive_energy_eV_per_atom": 3.74, "band_gap_eV": 0.0, "states_at_fermi_level_per_eV_per_atom": 0.6, "unenhanced_sommerfeld_coefficient_mJ_per_K2_per_mol_of_atoms": 1.41, "density_g_per_cm3": 6.5, "volume_Å3_per_atom": 17.6, "magnetic_order": "none", "dimensions_of_bonding": 3, "is_polar": false, "nearest_neighbours_Å": {"Ni–Ga": 2.41, "Sr–Ni": 3.18}, "neighbours": {"Sr": "8 Ni (4 at 3.18 and 4 at 3.26 Å) and 9 Ga (4 at 3.25, 4 at 3.28 and 1 at 3.50 Å)", "Ni1": "4 Ga at 2.41 Å, 4 Ni at 3.01 Å and 4 Sr at 3.18 Å", "Ni2": "5 Ga (4 at 2.46 and 1 at 2.50 Å) and 4 Sr at 3.26 Å", "Ga1": "4 Ni at 2.46 Å, 4 Ga at 3.01 Å and 4 Sr at 3.28 Å", "Ga2": "5 Ni (4 at 2.41 and 1 at 2.50 Å) and 5 Sr (4 at 3.25 and 1 at 3.50 Å)"}, "lowest_mixture_of_other_formulas": [{"formula": "SrNi3Ga2", "space_group": "P6/mmm", "share_of_atoms": 0.45, "formation_energy_eV_per_atom": -0.39, "structure_is_from": "OQMD"}, {"formula": "SrNi2Ga3", "space_group": "Cmcm", "share_of_atoms": 0.3, "formation_energy_eV_per_atom": -0.506, "structure_is_by_analogy": true}, {"formula": "Sr3Ni3Ga4", "space_group": "R3m", "share_of_atoms": 0.25, "formation_energy_eV_per_atom": -0.466, "structure_is_from": "OQMD"}], "energy_above_that_mixture_meV_per_atom": 62}, "structure": {"origin_choice": 2, "cell": {"a": 4.253, "c": 9.731}, "sites": [["Sr", "2c", 0.25, 0.25, 0.2434], ["Ni", "2a", 0.75, 0.25, 0], ["Ni", "2c", 0.25, 0.25, 0.6265], ["Ga", "2b", 0.75, 0.25, 0.5], ["Ga", "2c", 0.25, 0.25, 0.8838]], "relaxed_in": "r²SCAN", "before_relaxation": {"source": "a calculated one from the Open Quantum Materials Database", "space_group": "P4/nmm", "origin_choice": 2, "cell": {"a": 4.293, "c": 9.79}, "sites": [["Sr", "2c", 0.25, 0.25, 0.2429], ["Ni", "2a", 0.75, 0.25, 0], ["Ni", "2c", 0.25, 0.25, 0.6274], ["Ga", "2b", 0.75, 0.25, 0.5], ["Ga", "2c", 0.25, 0.25, 0.8834]]}}, "notes_on_the_results": {"notes": ["Another structure of this formula, one from Alexandria in space group Fddd, lies 31 meV per atom below the crystal. That structure has a formation energy of −0.413 eV per atom and 18.6 Å³ per atom, and is listed with 10 atoms in its primitive cell. On its own mesh of k-points, that structure's gap is zero in r²SCAN.", "No lower state came from starting with parallel or opposed spins."]}, "run_times": {"relaxation_and_ground_state": ["The learned potential PET-OMat, first guess at the structure, which DFT may not use (10 atoms): 9 s on 4 vCPUs (AMD EPYC).", "r²SCAN single point, 10 runs: from 5 s (10 atoms, 200 k-points, light settings) to 26 s (20 atoms, 98 k-points, spin-polarised, light settings) on 4 vCPUs (AMD EPYC), summing to 1.9 min.", "r²SCAN single point, 2 runs (20 atoms, spin-polarised, light settings): 30 s (100 k-points) and 33 s (108 k-points) on 16 vCPUs.", "r²SCAN relaxation (10 atoms, 216 k-points, 5 steps): 14 s on 4 vCPUs (AMD EPYC).", "r²SCAN relaxation (10 atoms, 486 k-points, 5 steps): 8 s on 16 vCPUs (AMD EPYC).", "r²SCAN single point with band energies (10 atoms, 256 k-points, bands at 126 k-points): 11 s on 16 vCPUs (Intel Xeon).", "Together these used 31 vCPU-minutes."]}}